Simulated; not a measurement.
{"formula": "Ca28Ga11", "space_group": "Imm2", "property": "Bader charges", "method": {"name": "r²SCAN, with Bader's analysis of the density", "program": "our DFT code", "known_error": "In our tests on over 100 crystals, our DFT code's and VASP's mean charges of an element differed by 0.01 e in the median, and by about 0.3 e at most, in perchlorates, where our DFT code's match a calculation with all the electrons."}, "notes": ["Sites are numbered by element in the order of the structure's list, and are given only where an element's atoms differ by 0.05 e or more.", "A Bader charge is not an oxidation state: in a salt it's usually smaller, and in an alloy it also counts how the atoms share the space.", "Our own script averages the atoms' charges, and gives any maximum of the density on a bond between two like atoms of a non-metal or metalloid to those atoms."], "caution": "Some of these results are doubtful; see the notes after them.", "values": {"mean_charges_e": null}, "structure": {"cell": {"a": 5.285, "b": 61.125, "c": 7.4}, "sites": [["Ca", "2a", 0, 0, 0], ["Ca", "2b", 0, 0.5, 0.1863], ["Ca", "4d", 0, 0.0434, 0.6151], ["Ca", "4d", 0, 0.0597, 0.0693], ["Ca", "4d", 0, 0.1174, 0.7683], ["Ca", "4d", 0, 0.137, 0.2132], ["Ca", "4d", 0, 0.1759, 0.8311], ["Ca", "4d", 0, 0.224, 0.2207], ["Ca", "4d", 0, 0.2379, 0.756], ["Ca", "4d", 0, 0.2941, 0.0771], ["Ca", "4d", 0, 0.3177, 0.6462], ["Ca", "4d", 0, 0.3528, 0.0339], ["Ca", "4d", 0, 0.4034, 0.6569], ["Ca", "4d", 0, 0.4172, 0.1283], ["Ca", "4d", 0, 0.4704, 0.7802], ["Ga", "2a", 0, 0, 0.4082], ["Ga", "4d", 0, 0.0908, 0.4034], ["Ga", "4d", 0, 0.18, 0.4236], ["Ga", "4d", 0, 0.273, 0.4595], ["Ga", "4d", 0, 0.3605, 0.4389], ["Ga", "4d", 0, 0.4567, 0.3837]], "relaxed_in": "r²SCAN", "starting_structure": "a calculated one from the Materials Project"}, "ground_state": {"method": "r²SCAN", "program": "our DFT code", "energy_above_hull_meV_per_atom": 0, "magnetic_order": "ferromagnetic", "kind_of_order_is_decided_in_this_method": false}, "notes_on_the_results": {"notes": ["A run for this analysis departs from the ground state's: a moment differs by 0.77 μB. So one of the two isn't converged, or they are in different states. For that reason its figures, which follow, don't count as the crystal's values.", "Bader charges, in e, as each element's mean: Ca +1.21 and Ga −3.09.", "Where an element's atoms differ, their charges by site are: Ca1 +1.21, Ca2 +1.22, Ca3 +1.24, Ca4 +1.19, Ca5 +1.18, Ca6 +1.24, Ca7 +1.20, Ca8 +1.25, Ca9 +1.21, Ca10 +1.19, Ca11 +1.23, Ca12 +1.19, Ca13 +1.24, Ca14 +1.22, Ca15 +1.19, Ga1 −3.04, Ga2 −3.16, Ga3 −3.05, Ga4 −3.12, Ga5 −3.06 and Ga6 −3.09.", "The atoms' regions have mean volumes, in Å³, of: Ca 18.4 and Ga 61.7.", "The remaining notes are on the crystal's structure and ground state.", "The magnetic order is undecided, since no order with opposed spins was tried. DFT often gives a metal weak moments that the real one lacks, so this one's may not be real."]}, "run_times": {"this_property": ["Our DFT code, r²SCAN single point with Bader charges, 2 runs (39 atoms, 120 k-points, spin-polarised): 23 to 25 min each on 16 vCPUs (AMD EPYC)."]}}